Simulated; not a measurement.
{"step": "MoO2Cl2* → MoO2Cl* + Cl*", "covered_by": "CH3*, 8 in the cell, or 7.2 a nm²", "face": "Mo(321)", "about": "Part of a network of reactions for the thermal atomic layer deposition of Mo on itself. The slab was cut from the crystal at rev-vdW-DF2's lattice (a = 3.149 Å), and is 8.2 Å thick, with its lowest 45% of atoms held. It has narrow (110) terraces, between close-packed steps. In rev-vdW-DF2's tests of this slab with Cl, CO and an adatom, a finer k-mesh than the energies' moved an energy of adsorption by up to 0.02 eV (0.9%), a wider cell (where the site was the same) by 0.010 eV (0.5%), and more held layers by 0.007 eV (0.4%), where the percentages are of those energies' mean size.", "method": "Plane-wave PAW DFT in our DFT code. rev-vdW-DF2 made the structures and vibrations, from starts that learned potentials proposed, and r²SCAN+rVV10, optB88-vdW and RPBE are single points on those structures. optB88-vdW is close kin to rev-vdW-DF2, so their agreement shows little. RPBE has no dispersion, so it binds large fragments too weakly, to the slab and to each other. A star marks what is adsorbed. Energies are electronic, with no zero-point energy unless they say so. PET-MAD ran with D3 dispersion. The slab is Mo66, with its lowest 30 atoms held, in a cell of 1.11 nm² by 25 Å, with a dipole correction. Its k-mesh is 2×2 shifted for structures and 3×3 for energies, which are extrapolated from a Gaussian smearing of 0.2 eV. Each energy had a search for lower electronic states. rev-vdW-DF2's also tested for a magnet, and the other methods have spin only where it found one. In a bond or a structure the slab's atoms are marked (s) and the layer's (l), and z is from the slab's highest atom under the layer alone. Atoms count as bonded within 1.22 times the sum of their covalent radii plus 0.1 Å, and hollows of different stacking aren't told apart. Wavenumbers are with the slab held still, so by the reduced mass the stretch of a bond to one of its atoms is too low, by up to about half where that atom is much the lighter. The layer is held still too, so the stretch of a heavy atom's bond to one of its light atoms can be several times too low. The layer's copies are spectators, and whatever the equation names is added to them. Every structure has that same count, which stay whole on the slab but are arranged anew, and its energy is taken against the layer alone, as its own search arranged it, which needn't be the lowest way. What is added can squeeze the spectators into the rest of a small cell, which can cost more than on a wide face at this coverage. Only a metal atom that is added, bare or in a complex, may bond to spectators, and not if one of its ligands is their like. Any other bond to one counts as another species, and so as another step. Whether such a layer would form, or last at a process's temperature, isn't tested here. Each reactant and product is at its lowest found, in a cell of its own with the whole layer. But MoO2Cl2* was sought by landing the free molecule, so a lower form may lie behind a barrier. A path may pass through such a form, and the values still count from the given one.", "the_layer_alone_in_rev-vdW-DF2": {"copies_by_their_bonds": {"C to 2 Mo": 6, "C to 3 Mo": 2}}, "search": "The learned potential PET-MAD began 18 scans and 40 guesses with the bonds half made, tried tops in 96 further arrangements of the spectators, and refined the lowest. DFT tried 1 of its lowest paths, and a lower one may exist. Moves between sites, of the spectators too, are taken to be faster than the step.", "known_errors": ["Against 15 barriers of small molecules on Ru, Rh, Ir and NiAl, derived from measurements (three are those of functionals that match molecular beams, one of them RPBE), the mean absolute error was 0.41 eV (46% of the mean size) in rev-vdW-DF2, 0.50 (55%) in r²SCAN+rVV10, 0.35 (39%) in optB88-vdW and 0.16 (18%) in RPBE. On average rev-vdW-DF2 put the 7 from the gas 0.56 eV (77%) too low, the 5 splittings on the surface 0.29 eV (31%) too low and the 3 recombinations 0.28 eV (22%) too high. In rev-vdW-DF2, 29 differences between them of over 0.2 eV (0.87 on average) were 58% off, and 86% had the right sign. So rev-vdW-DF2 missed our pass mark (0.2 eV and 25%, with differences under 50% off and 85% right in sign). RPBE met it. Trends between faces are barely tested. No measured case had a halogen, a precursor or a large ligand, or was on Mo or a silicide.", "In all 26 whole reactions that were checked against tabulated enthalpies (of metal halides, carbonyls and RuO₄), all four methods put the way from the gaseous precursor to the film too far uphill, by a mean 1.6 to 1.9 eV a molecule (47% to 57% of the mean size). Their spread doesn't show this error, and how it's shared among the steps is unknown.", "That check is of clean faces. Among spectators only two values were checked, water's binding among O on Ru and CO's barrier to burning among O on Rh (with 0.44 of a layer, against the measured 0.5), and the mean absolute error was 0.18 eV (20% of the mean size) in rev-vdW-DF2, 0.33 (37%) in r²SCAN+rVV10, 0.18 (21%) in optB88-vdW and 0.27 (30%) in RPBE. These are too few for a pass.", "A lower arrangement may exist. A fragment that is no step's reactant has seldom had such a start.", "Of 161 random states and tops on covered faces, a search twice as long from another seed found one lower by over 0.1 eV for 29 (18%), by 1.12 eV at most, and only a higher one for 25. It found one for 1 of the 2 that had none.", "In 14 random cases with no spin in the narrower cells, VASP's r²SCAN+rVV10 gave the saddles' heights over their two ends within 0.008 eV of this program's on average (1.0% of their mean size), and 0.04 eV at worst."], "outcome": "In DFT a rough band between a minimum of the reactants and one of the products showed no saddle above both, so the top is the highest minimum on it.", "top_above_the_reactants_eV": {"covered": {"rev-vdW-DF2": 0.5, "r²SCAN+rVV10": 0.46, "optB88-vdW": 0.56, "RPBE": 0.62, "range": "0.16 eV, 30% of their mean size (0.10 eV without RPBE)"}}, "top_above_the_free_molecule_eV": {"covered": {"rev-vdW-DF2": -3.27, "r²SCAN+rVV10": -3.77, "optB88-vdW": -3.17, "RPBE": -0.31, "range": "3.46 eV, 132% of their mean size (0.60 eV without RPBE)", "signs": "agree"}}, "entrance": "PET-MAD pressed the molecule through the layer onto the slab and lifted it off in several ways, and DFT relaxed only the highest point of the lowest one or two, with the height of its centre held and springs that keep its bonds from stretching far, which can raise it. A point whose layer then moved by over 0.8 Å is passed over, so the easiest way in may be lower. It lay 5.1 Å from the slab, and at -0.31 eV against the free molecule in rev-vdW-DF2. So no clear barrier over the gas was seen, but the potential may hide one further in.", "rates": {"about": "By transition-state theory, at kT/h over the highest in free energy of the top and the two sides, with no tunnelling, diffusion or count of equivalent paths. Where two fragments meet, a constant is per site, and is to be multiplied by both coverages. The adsorbate's atoms vibrate harmonically on a rigid slab, with imaginary modes and those under 50 cm⁻¹ raised to that, which understates the entropy of what is loosely bound. They leave out the layer's own vibrations and the entropy of its arrangements. The products apart have no energy here, so no rise to them is counted.", "°C": [200, 300, 400], "forward": {"rev-vdW-DF2_zero_point_change_to_the_top_eV": -0.02, "rev-vdW-DF2_prefactor_over_the_top_at_300_°C_per_s": "3.7e+13", "log10_rate_constant_per_s": {"rev-vdW-DF2": [8.3, 9.3, 10.0], "r²SCAN+rVV10": [8.7, 9.7, 10.3], "optB88-vdW": [7.7, 8.8, 9.6], "RPBE": [7.0, 8.2, 9.1], "range": [1.7, 1.5, 1.2], "range_without_RPBE": [1.0, 0.9, 0.7]}}, "from_the_gas": {"about": "Of an ideal gas that is trapped at every collision, and then either leaves or takes this step, on 15 sites a nm². It assumes a free way to where the path begins, which may be a ready hole in the layer, so the real chance may be orders of magnitude lower.", "collisions_per_site_and_s_at_10_Pa": [5700.0, 5200.0, 4800.0], "log10_chance_per_collision_if_the_way_in_is_free": {"rev-vdW-DF2": [0.0, 0.0, 0.0], "r²SCAN+rVV10": [0.0, 0.0, 0.0], "optB88-vdW": [0.0, 0.0, 0.0], "RPBE": [-2.9, -3.3, -3.5], "range": [2.9, 3.3, 3.5], "range_without_RPBE": [0.0, 0.0, 0.0]}}}, "in_rev-vdW-DF2": {"apart": {"MoO2Cl2*": "Mo to 6 Mo; Cl to 1 Mo (×2); O to 2 Mo (×2)"}, "along_the_path": {"before": {"eV_against_the_top_on_the_structures_mesh": 0.0, "parting_Mo1–Cl3_Å": 2.68, "bonded": "Mo to 6 Mo; Cl to 1 Mo; Cl to 2 Mo; O to 2 Mo; O to 3 Mo"}, "top": {"eV_against_the_top_on_the_structures_mesh": 0.0, "parting_Mo1–Cl3_Å": 2.68, "bonded": "Mo to 6 Mo; Cl to 1 Mo; Cl to 2 Mo; O to 2 Mo; O to 3 Mo"}, "after": {"eV_against_the_top_on_the_structures_mesh": -0.46, "parting_Mo1–Cl3_Å": 3.49, "bonded": "Mo to 6 Mo; Cl to 1 Mo; Cl to 3 Mo; O to 2 Mo; O to 3 Mo"}}, "at_the_top": {"bonds_to_the_slab_Å": {"Mo1–Mo(s)": [2.62, 2.62, 2.78, 2.96, 2.98, 3.27], "Cl2–Mo(s)": [2.55], "Cl3–Mo(s)": [2.67, 2.72], "O4–Mo(s)": [2.03, 2.06], "O5–Mo(s)": [2.07, 2.11, 2.23]}, "own_bonds_Å": {"Mo1–Cl2": 2.42, "Mo1–Cl3": 2.68, "Mo1–O4": 2.02, "Mo1–O5": 2.12}, "bader_charge_e": -2.36, "bader_charges_e": {"Mo1": 0.98, "Cl2": -0.57, "Cl3": -0.58, "O4": -1.07, "O5": -1.11}, "work_function_eV": {"the_layer_alone": 3.82, "with_it": 4.15}, "wavenumbers_cm-1": "67 112 123 150 161 173 194 196 293 349 371 430 458 481 496", "to_the_nearest_spectators_Å": ["Cl3–H(l) 2.32", "Cl2–H(l) 2.54", "Cl2–H(l) 2.68"], "structure_Å": "Mo1 0.00 0.00 0.69; Cl2 -0.90 2.04 1.65; Cl3 2.19 1.13 1.76; O4 -1.69 -0.92 1.30; O5 1.79 -0.98 0.11; Mo(s) 0.82 -1.75 -1.55; Mo(s) -1.17 0.24 -1.64; Mo(s) -0.24 2.60 -0.74; Mo(s) 1.90 0.87 -0.89; Mo(s) -3.16 -0.44 -0.01; Mo(s) -1.16 -2.43 0.00; Mo(s) 2.66 3.15 0.00; Mo(s) 3.82 -1.07 -0.80; H(l) 2.30 3.39 2.28; H(l) -2.53 3.91 1.11; H(l) -3.46 1.58 2.31"}}, "notes": ["On the clean face's lowest proposed path DFT found no saddle, as it only falls towards the products, so there is no top to compare."], "doubts": ["Some of these results are doubtful; see the notes after them."], "notes_on_the_results": {"doubts": ["In rev-vdW-DF2 2 of 5 starts of MoO2Cl2* on the clean face didn't stay as they were. The lowest of those became MoO2Cl* + Cl*, 0.04 eV above the given state, which may be short-lived.", "On PET-MAD 71 of 112 starts of MoO2Cl2* on the clean face broke up, so it may split as it lands. Its state is only the lowest that stayed whole."]}, "run_times": ["a search for a fragment's layers with the learned potential PET-MAD (138 atoms): 4,027 s on 16 vCPUs (AMD EPYC).", "anneals by molecular dynamics, and relaxations with a learned potential, and not DFT (98 atoms): 57 s on one shared H100.", "relaxations with a learned potential, and not DFT (98 atoms): 3 s on one shared H100.", "rev-vdW-DF2 relaxation of a slab in our DFT code, 5 runs (98 atoms): 101 to 131 s each on 16 vCPUs (AMD EPYC).", "rev-vdW-DF2 single point on a slab in our DFT code, with a search for lower electronic states, 3 runs (98 to 103 atoms): 35 to 423 s each on 16 vCPUs (AMD EPYC).", "a search for a fragment's poses with the learned potential PET-MAD (71 atoms): 1,228 s on 16 vCPUs (AMD EPYC).", "a search for a step's saddles with the learned potential PET-MAD, 2 runs (71 to 103 atoms): 503 to 2,030 s each on 16 vCPUs (AMD EPYC).", "a search for a fragment's poses among spectators with the learned potential PET-MAD (103 atoms): 1,084 s on 16 vCPUs (AMD EPYC).", "rev-vdW-DF2 search for a saddle and its ends in our DFT code, with the learned potential PET-MAD choosing the steps (103 atoms): 1,803 s on 16 vCPUs (AMD EPYC).", "r²SCAN+rVV10 single point on a slab in our DFT code, with a search for lower electronic states, 2 runs (98 to 103 atoms): 144 to 221 s each on 16 vCPUs (AMD EPYC).", "optB88-vdW single point on a slab in our DFT code, with a search for lower electronic states, 2 runs (98 to 103 atoms): 84 to 98 s each on 16 vCPUs (AMD EPYC).", "RPBE single point on a slab in our DFT code, with a search for lower electronic states, 2 runs (98 to 103 atoms): 36 to 78 s each on 16 vCPUs (AMD EPYC).", "rev-vdW-DF2 force constants of an adsorbate by finite differences in our DFT code (103 atoms): 445 s on 16 vCPUs (AMD EPYC)."]}